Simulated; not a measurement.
{"formula": "SrSeO4", "space_group": "P2_1/c", "property": "relaxed structure and formation energy", "method": {"name": "r²SCAN", "program": "dft", "known_error": "On oxides and halides in our tests, it missed measured formation enthalpies by 0.07 eV per atom and volumes by 1% on average. Its competing phases and elements may have used any of our builds. Put on one zero, their energies agreed within 0.13 meV per atom in nine of ten, but about one magnetic run in fifty ended in another state."}, "notes": ["A learned potential took the relaxation's first steps, and DFT finished it. No distortion of lower symmetry was looked for, except any that an order of spins or orbitals brings, so the crystal may be unstable against one.", "The hull is built from a list of measured and predicted phases of these elements, in the same method. Most of those were relaxed by a learned potential and then loosely by DFT, which in a few left the potential's cell as it was.", "A label such as O1 counts that element's sites, in the structure's order.", "The formation energy is relative to fcc Sr (ferromagnetic in r²SCAN, unlike the real metal; the moments lower that metal by about 8 meV per Sr atom), trigonal Se and O₂ molecules.", "The gap in r²SCAN is typically 20 to 30% too narrow, by our tests."], "values": {"formation_energy_eV_per_atom": -1.856, "energy_above_hull_meV_per_atom": 0, "cohesive_energy_eV_per_atom": 4.47, "band_gap_eV": 4.67, "gap_is_direct": false, "least_direct_gap_eV": 4.68, "density_g_per_cm3": 4.38, "volume_Å3_per_atom": 14.57, "magnetic_order": "none", "dimensions_of_bonding": 3, "is_polar": false, "nearest_neighbours_Å": {"Se–O": 1.64, "Sr–O": 2.57}, "neighbours": {"Sr": "9 O at 2.57 to 2.99 Å [1 more O at 3.31 Å]", "Se": "4 O (2 at 1.64, 1 at 1.65 and 1 at 1.66 Å) [SeO₄ tetrahedron, angles 104 to 114°]", "O1": "1 Se at 1.66 Å and 3 Sr (1 at 2.64, 1 at 2.73 and 1 at 2.99 Å)", "O2": "1 Se at 1.64 Å and 2 Sr at 2.58 and 2.66 Å", "O3": "1 Se at 1.65 Å and 2 Sr at 2.58 and 2.74 Å", "O4": "1 Se at 1.64 Å and 2 Sr at 2.57 and 2.67 Å"}, "lowest_mixture_of_other_formulas": [{"formula": "SrSeO3", "space_group": "P2_1/m", "share_of_atoms": 0.833, "formation_energy_eV_per_atom": -2.052, "structure_is_from": "the Materials Project"}, {"formula": "O2", "space_group": "C2/m", "share_of_atoms": 0.167, "formation_energy_eV_per_atom": -0.028, "structure_is_from": "the Materials Project"}], "energy_above_that_mixture_meV_per_atom": -141}, "measured": ["Measured at an unlisted temperature: a = 6.874 Å, b = 7.340 Å, c = 8.656 Å and β = 127.08° (Effenberger and Pertlik, Zeitschrift für Kristallographie, 1986; COD 9014342). The relaxed volume is 0.3% larger. In the measured cell, the relaxed fractional coordinates put every atom within 0.02 Å of its measured place.", "Measured: density 4.23 g/cm³ (monoclinic).", "Measured: formation enthalpy -1143 kJ/mol (298 K).", "Measured: formation enthalpy -1143 kJ/mol, or -1.974 eV/atom (298 K).", "Measured: formation enthalpy -1152.7 kJ/mol (single crystal, 298.15 K, derived via ionic enthalpies, possible systematic error, solution calorimetry and solubility).", "Measured: volume 14.52 Å³/atom (diffraction)."], "structure": {"cell": {"a": 6.871, "b": 7.355, "c": 8.665, "beta": 127.03}, "sites": [["Sr", "4e", 0.1787, 0.1567, 0.2795], ["Se", "4e", 0.3085, 0.665, 0.1935], ["O", "4e", 0.1165, 0.6621, 0.6148], ["O", "4e", 0.1913, 0.5047, 0.2469], ["O", "4e", 0.3287, 0.6099, 0.0194], ["O", "4e", 0.4108, 0.2152, 0.1241]], "relaxed_in": "r²SCAN", "before_relaxation": {"source": "a measured one from the Crystallography Open Database", "space_group": "P2_1/c", "cell": {"a": 6.874, "b": 7.34, "c": 8.656, "beta": 127.08}, "sites": [["Sr", "4e", 0.1779, 0.1577, 0.2792], ["Se", "4e", 0.3078, 0.6651, 0.1936], ["O", "4e", 0.1158, 0.6625, 0.6154], ["O", "4e", 0.1932, 0.5052, 0.2484], ["O", "4e", 0.3257, 0.6094, 0.0192], ["O", "4e", 0.412, 0.2167, 0.1248]]}}, "notes_on_the_results": {"notes": ["Through its 9 O, Sr shares edges with 6 Sr and 2 Se, and corners with 5 Se. Through its 4 O, Se shares edges with 2 Sr, and corners with 5 Sr.", "Another structure of this formula, one built by analogy with a form of CaSeO₄, in space group I4_1/a, lies 9 meV per atom above the crystal.", "The relaxed crystal is itself among the listed phases, one from the Materials Project, and the Materials Project or the COD lists a sample in its space group.", "No moments survive from a start with parallel spins.", "The band gap is indirect, from the zone-boundary point k = (0.5, 0, 0) to Γ. The least direct gap lies at Γ. Here k is in the reciprocal axes of the conventional cell."]}, "run_times": {"relaxation_and_ground_state": ["The learned potential PET-MAD, first guess at the structure, which DFT may not use (24 atoms): 9 s on 4 vCPUs (Intel Xeon).", "r²SCAN single point, 2 runs (24 atoms): 9 s (120 k-points) and 11 s (36 k-points, spin-polarised) on 16 vCPUs (AMD EPYC).", "r²SCAN relaxation (24 atoms, 36 k-points, 4 steps): 7 s on 16 vCPUs (AMD EPYC).", "r²SCAN single point with band energies, 2 runs (24 atoms, 36 k-points): 8 s (bands at 22 k-points) and 15 s (bands at 89 k-points) on 16 vCPUs (AMD EPYC).", "Together these used 14 vCPU-minutes."]}}